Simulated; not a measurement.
{"formula": "Li2ZnCoF6", "space_group": "R3", "property": "refractive index and optical absorption", "method": {"name": "r²SCAN+U by independent particles, moved to HSE06's gap, without excitons, local fields, phonons or spin–orbit coupling", "program": "dft", "known_error": "We have no test on magnets, and in our tests on 54 other crystals with direct gaps over 1.2 eV, it missed the refractive index measured below the gap by 3% on average."}, "notes": ["In a magnet one shift for all transitions is crude, and those within an ion's own shell, which colour many such crystals, are missing.", "The onsets share the error of HSE06's gap. In our tests on 44 magnetic insulators of 3d metals, HSE06 missed the measured gap, mostly an edge of absorption, by 0.7 eV on average, and was usually too wide.", "Coordinates of k are in the reciprocal axes of the conventional cell.", "The remaining notes are on the crystal's structure and ground state.", "In our tests on five chlorides and bromides, the gap in r²SCAN with a U was up to 1.5 eV too narrow. We have tested no fluoride, whose gap may be several eV too narrow.", "r²SCAN+U can choose the wrong magnetic order, or give one to a crystal that really has none."], "caution": "Some of these results are doubtful; see the notes after them.", "values": {"refractive_index_at_long_wavelengths": 1.48, "electronic_permittivity": 2.2, "refractive_index_at_589_nm": 1.49, "birefringence_at_long_wavelengths": 0.007, "birefringence_at_589_nm": 0.007, "abbe_number": 82, "onset_of_direct_absorption_at_1_per_μm_eV": 6.31, "onset_above_band_gap_eV": 1.08, "onset_of_direct_absorption_at_10_per_μm_eV": 7.99, "direct_absorption_at_589_nm_per_μm": 0, "efficiency_of_an_ideal_solar_cell_0.5_μm_thick_by_direct_absorption_percent": 0.0}, "structure": {"cell": {"a": 5.084, "c": 13.759}, "sites": [["Li", "3a", 0, 0, 0], ["Li", "3a", 0, 0, 0.4972], ["Zn", "3a", 0, 0, 0.2065], ["Co", "3a", 0, 0, 0.706], ["F", "9b", 0.0238, 0.3624, 0.7735], ["F", "9b", 0.0229, 0.6654, 0.2737]], "relaxed_in": "r²SCAN+U (U = 2.3 eV on Co)", "starting_structure": "a calculated one from the Alexandria database"}, "ground_state": {"method": "r²SCAN+U", "program": "dft", "energy_above_hull_meV_per_atom": 13, "magnetic_order": "ferromagnetic", "kind_of_order_is_decided_in_this_method": false}, "notes_on_the_results": {"notes": ["Every transition is moved up by 1.18 eV, which makes the least direct gap 5.24 eV, as in HSE06. That is also its band gap, to within 0.02 eV.", "The transition across r²SCAN+U's least direct gap, at a point near k = (0, 0, 0.63), is forbidden or nearly so: its Kane energy 2|p|²/m is under 0.01 eV. No transition at that point up to 3.0 eV higher has a mean Kane energy of 1 eV.", "Direct absorption that is under 1 per μm, but can still matter in a thick piece, begins at the least direct gap of 5.24 eV.", "Some polarisation reaches 1 per μm at 6.24 eV, but from 6.53 to 6.98 eV none does, and only at 6.99 eV do they all. By axis, it is first reached at 6.99 eV across c and 6.24 eV along c. In between, the strongest absorption falls back to 0.19 per μm, at 6.60 eV.", "Up to 12 eV, the mean ε₂, smoothed by 0.1 eV, has peaks of 0.85 at 8.2 eV, 1.4 at 9.4 eV and 1.2 at 10.2 eV.", "A weaker band lies below the main absorption, and the onset at 1 per μm may be either's.", "The remaining notes are on the crystal's structure and ground state.", "The magnetic order is undecided, since the lowest states are too close to rank with confidence."]}, "run_times": {"this_property": ["HSE06 single point with band energies (10 atoms, 4×4×4 k-mesh, bands at 2 k-points, spin-polarised): 65 s on 16 vCPUs (Intel Xeon).", "r²SCAN+U single point with independent-particle optics (10 atoms, 8×8×8 k-mesh, 71 bands, k·p interpolation between the k-points, spin-polarised): 48 s on 16 vCPUs (Intel Xeon).", "r²SCAN+U single point with independent-particle optics (10 atoms, 8×8×8 k-mesh, 1 k-point for the optics, 22 empty bands, spin-polarised): 16 s on 16 vCPUs (AMD EPYC).", "Together these used 34 vCPU-minutes."]}}